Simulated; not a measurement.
{"formula": "Ag3(PF6)Cl2", "space_group": "C2/m", "property": "elastic stiffness", "method": {"name": "r²SCAN, from the stresses under strains of about 1% with the atoms relaxed, at 0 K", "program": "dft", "known_error": "In our tests of r²SCAN on semiconductors and insulators without moments, the bulk modulus was typically 6% from the measured one (167 crystals), and the shear modulus 4%, mostly too high (57)."}, "notes": ["The constants are the independent ones, in Voigt's notation, with x along a and y in the plane of a and b.", "The first three moduli are a polycrystal's, as Hill's means of Reuss's and Voigt's bounds, and they give the sound speeds and the Debye temperature. The hydrostatic bulk modulus is a single crystal's, in the limit of zero pressure. The minimum conductivity is Cahill's estimate of what vibrations alone would carry in the same solid fully disordered, at high temperature, and isn't the crystal's.", "An elastically stable crystal can still have unstable vibrations.", "The remaining notes are on the crystal's structure and ground state.", "r²SCAN puts Cu's and Ag's filled d levels too high, so such a compound's gap is typically 1 to 2 eV too narrow, and can close."], "caution": "Some of these results are doubtful; see the notes after them.", "values": {"bulk_modulus_GPa": 21.1, "shear_modulus_GPa": 6.1, "young_modulus_GPa": 16.6, "poisson_ratio": 0.37, "elastically_stable": true, "elastic_constants_GPa": {"C11": 47.3, "C12": 25.9, "C13": 11.7, "C22": 27.7, "C23": 18.7, "C33": 28.4, "C44": 9.6, "C55": 5.1, "C66": 8.5, "C15": 4.3, "C25": 1.9, "C35": 5.2, "C46": 2.1}, "density_g_per_cm3": 4.52, "hydrostatic_bulk_modulus_GPa": 18.2, "bulk_modulus_bounds_GPa": [18.2, 24.0], "shear_modulus_bounds_GPa": [4.4, 7.8], "universal_anisotropy_index": 4.2, "bulk_over_shear_modulus": 3.47, "young_moduli_along_x_y_z_GPa": [17.0, 6.1, 9.9], "linear_compressibilities_along_x_y_z_per_TPa": [19.5, -6.46, 41.8], "longitudinal_sound_speed_km_per_s": 2.54, "transverse_sound_speed_km_per_s": 1.16, "mean_sound_speed_km_per_s": 1.31, "debye_temperature_K": 153, "minimum_lattice_thermal_conductivity_W_per_m_K": 0.42}, "structure": {"cell": {"a": 13.391, "b": 6.497, "c": 4.567, "beta": 94.15}, "sites": [["Ag", "2a", 0, 0, 0], ["Ag", "4f", 0.25, 0.25, 0.5], ["P", "2d", 0, 0.5, 0.5], ["Cl", "4i", 0.1854, 0, 0.1247], ["F", "4i", 0.4144, 0, 0.7302], ["F", "8j", 0.0608, 0.323, 0.6894]], "relaxed_in": "r²SCAN", "starting_structure": "a calculated one from the Alexandria database"}, "ground_state": {"method": "r²SCAN", "program": "dft", "energy_above_hull_meV_per_atom": 0, "magnetic_order": "none"}, "notes_on_the_results": {"notes": ["The crystal is so anisotropic that its polycrystal's shear modulus, and what follows from that, is only a rough guide."]}, "run_times": {"this_property": ["r²SCAN relaxation in a fixed cell for the elastic constants, 9 runs (12 atoms, 120 k-points): from 7 s to 21 s (both of those: 4 steps) on 16 vCPUs, summing to 1.9 min."]}}